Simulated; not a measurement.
{"formula": "CaMgSi2O6", "space_group": "C2/c", "property": "the electronic and static permittivities, Born charges and optical vibrations at Γ", "method": {"name": "the dielectric response, starting from the crystal as relaxed in revPBE", "program": "our DFT code", "run_in": "revPBE", "as_run": ["Our DFT code calculated the response to a field and the vibrations at Γ by perturbation theory in revPBE, for the relaxed crystal."], "by_quantity": ["birefringence: revPBE, of the electrons alone, at long wavelengths; in size", "refractive index: revPBE, of the electrons alone, at long wavelengths"], "in_general": "Perturbation theory gives the electronic permittivity and, except in most magnets, the Born charges. Where it can't take the ground state's functional, another stands in. Harmonic vibrations give the ions' part. Against measurements, r²SCAN's electronic permittivity was typically 5% off (HSE06's 2%), at worst 31% high or 66% low, and the top frequency 3%. Across 120 crystals, r²SCAN's static permittivity was typically 4% off below 20, and 21% above. Our DFT code gives the electrons' response and force constants. A repeat uses VASP. Our own scripts take slopes where runs give only forces or Berry phases, impose symmetry and sum rules, find the modes, and apply Gonze and Lee's formulas."}, "notes": ["Our DFT code calculated the response to a field and the vibrations at Γ by perturbation theory in revPBE, for the relaxed crystal."], "values": {"electronic_permittivity": 2.96, "static_permittivity": 9.1, "refractive_index": 1.72, "birefringence": 0.042, "lowest_optical_vibration_at_Γ_in_cm⁻¹": 100, "highest_vibration_at_Γ_without_the_longitudinal_shift_in_cm⁻¹": 1010, "highest_vibration_at_Γ_with_the_longitudinal_shift_in_cm⁻¹": 1071}, "structure": {"cell": {"a": 9.991, "b": 9.136, "c": 5.383, "beta": 106.94}, "sites": [["Ca", "4e", 0, 0.2033, 0.25], ["Mg", "4e", 0, 0.5941, 0.25], ["Si", "8f", 0.2139, 0.0922, 0.7644], ["O", "8f", 0.1159, 0.4123, 0.1434], ["O", "8f", 0.1368, 0.2469, 0.6808], ["O", "8f", 0.1515, 0.0121, -0.0086]], "relaxed_in": "revPBE", "starting_structure": "a measured one from the Crystallography Open Database"}, "notes_on_the_results": {"notes": ["Electronic permittivity ε∞, with the ions held: 2.93 along b, and from 2.90 to 3.04 in the plane of a and c, with a mean of 2.96. Well below the gap and above the vibrations, the mean gives a refractive index of 1.720, and the birefringence is 0.042.", "Born charges in e, as means over directions: Ca +2.46 (principal values +2.27, +2.40 and +2.71), Mg +2.19, Si +3.14, O1 −1.80 (principal values −2.26, −1.60 and −1.53), O2 −1.78 (principal values −2.27, −1.74 and −1.34), O3 −1.89 (principal values −2.91, −1.43 and −1.31).", "Static permittivity, with the ions free and the cell held: 8.53 along b, and from 8.02 to 10.7 in the plane of a and c, with a mean of 9.07. Of the 6.11 that the ions add to the mean, 1.15 comes from the vibration at 121 cm⁻¹ (kinetic energy 59% Ca and 30% O), 0.92 from that at 196 cm⁻¹ (48% Ca and 37% O) and 0.88 from that at 423 cm⁻¹ (62% O and 31% Si). The polar vibrations' mean frequency, weighted by what each adds and taken over inverse squares, is 207 cm⁻¹.", "Optical vibrations at Γ, without the longitudinal shift, run from 100 to 1010 cm⁻¹, and number 57. The lowest one's kinetic energy is 83% Ca, and the highest one's 56% O and 43% Si. With the field that a long polar wave brings, the highest frequency in any direction is 1071 cm⁻¹."]}, "run_times": {"this_calculation": ["Our DFT code, revPBE DFPT Γ-point phonons, permittivity and Born charges with their ground state (20 atoms, 40 k-points, 96-point k-mesh for the field's response in a reduced basis): 76 s on 16 vCPUs (AMD EPYC)."]}}